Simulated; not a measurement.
{"formula": "Sr2Ag3GaSn4", "space_group": "P-4m2", "property": "Mössbauer parameters", "of": {"nucleus": "119Sn"}, "method": {"name": "r²SCAN", "program": "dft", "known_error": "In our tests its isomer shifts missed 27 measured ones by 0.12 mm/s on average, and its splittings were typically a quarter off, and too large for tin(II)."}, "notes": ["The parameters are for atoms at rest. Velocities are for the γ ray of 23.87 keV. The splitting has the sign of eQVzz, for the excited level's tabulated quadrupole moment Q of −132 mb (Stone, IAEA, INDC(NDS)-0833, 2021). A site's number counts its element's sites in the structure's order.", "The isomer shift is against CaSnO₃ or SnO₂, from the density at the nucleus by a straight line that is fitted to the measured shifts of 27 sites. How well it ranks similar crystals hasn't been tested.", "Spin–orbit coupling is left out, which can move the gradients at and beside Sn. In our tests it moved some heavy elements' by next to nothing, and Bi's in Bi₂Se₃ by over half.", "The remaining notes are on the crystal's structure and ground state.", "r²SCAN puts grey tin, the reference for Sn, about 0.1 eV per atom too far below white tin, the metal (against the real difference in Mehl et al., arXiv:2010.07168). So a metal's formation energy can be about 0.1 eV too high for each Sn atom, as our fit to measured intermetallics also finds, with a wide scatter. That changes its energy above the hull only where elemental Sn is a competing phase."], "structure": {"cell": {"a": 4.571, "c": 12.126}, "sites": [["Sr", "2g", 0, 0.5, 0.2482], ["Ag", "1a", 0, 0, 0], ["Ag", "2g", 0, 0.5, 0.6424], ["Ga", "1b", 0.5, 0.5, 0], ["Sn", "1c", 0.5, 0.5, 0.5], ["Sn", "1d", 0, 0, 0.5], ["Sn", "2g", 0, 0.5, 0.8657]], "relaxed_in": "r²SCAN", "starting_structure": "a calculated one from the Alexandria database"}, "values": {"sites": {"Sn1": {"isomer_shift_mm_per_s": 2.2, "quadrupole_splitting_mm_per_s": 1.33, "Vzz_1e21_V_per_m2": -16.1, "asymmetry": 0, "Vzz_axis": "along c"}, "Sn2": {"isomer_shift_mm_per_s": 2.19, "quadrupole_splitting_mm_per_s": 1.43, "Vzz_1e21_V_per_m2": -17.3, "asymmetry": 0, "Vzz_axis": "along c"}, "Sn3": {"isomer_shift_mm_per_s": 1.87, "quadrupole_splitting_mm_per_s": -0.77, "Vzz_1e21_V_per_m2": 9.05, "asymmetry": 0.44, "Vzz_axis": "at right angles to c"}}, "mean_isomer_shift_mm_per_s": 2.03}, "ground_state": {"method": "r²SCAN", "program": "dft", "energy_above_hull_meV_per_atom": 12, "magnetic_order": "none"}, "notes_on_the_results": {"notes": ["By Löwdin's projections, Sn1's valence shell holds 1.52 s and 2.88 p electrons, of which the p orbital along the axis of Vzz holds 1.16 electrons, and the two across it 0.86 each on average; Sn2's valence shell holds 1.52 s and 2.89 p electrons, of which the p orbital along the axis of Vzz holds 1.17 electrons, and the two across it 0.86 each on average; Sn3's valence shell holds 1.33 s and 3.06 p electrons, of which the p orbital along the axis of Vzz holds 0.89 electrons, and the two across it 1.09 each on average. These counts move charge from anions to cations, so they compare only between sites with like neighbours, and to about 0.03 electron. In our tests such counts followed large changes of a gradient, but not always those of about 10%. In a few test crystals an s electron was worth about +3.6 mm/s of shift, and a p electron −0.4."]}, "run_times": {"this_property": ["r²SCAN single point with electric field gradients (10 atoms, 1,568 k-points): 28 s on 16 vCPUs (AMD EPYC).", "r²SCAN single point with electric field gradients (10 atoms, 726 k-points): 51 s on 4 vCPUs (AMD EPYC).", "r²SCAN single point (10 atoms, 384 k-points): 47 s on 4 vCPUs (AMD EPYC).", "Together these used 14 vCPU-minutes."]}}